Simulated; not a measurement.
{"what": "the Si 2p and O 1s XPS lines at a defect", "defect": "a vacancy of Si", "passivant": "3 H", "place": "3.1 Å into the Si₀.₇₅Ge₀.₂₅ from interface 1, the upper (001) face of Si₀.₇₅Ge₀.₂₅ under SiO₂", "stack": "HfO₂/SiO₂ on Si₀.₇₅Ge₀.₂₅(001)", "series": ["XPS lines: H at one Si vacancy (at Si77, a vacancy of Si) in a stack of HfO₂/SiO₂ on Si₀.₇₅Ge₀.₂₅(001), by the number of passivating atoms"], "model": "The clean cell has 289 atoms and is 10.9 × 10.9 Å in the plane. It repeats 16 Å of Si₀.₇₅Ge₀.₂₅, 6 Å of amorphous SiO₂, 10 Å of amorphous HfO₂ and 6 Å of amorphous SiO₂, with no vacuum. The cell is a periodic stack of 16 Å of Si₀.₇₅Ge₀.₂₅(001), at Si's r²SCAN lattice in the plane, and 10 Å of amorphous HfO₂, of about 9.5 g/cm³, with 6 Å of amorphous SiO₂ between them on each side. The alloy is ordered, and its outermost plane on each face is all Si. The channel's two faces have 24 Si–O and 4 Si–H bonds, and 2 Si–Si between their own atoms. The film has just enough oxygen to close every shell. The learned potentials NEP89 and PET-MAD melted the film and cooled it over about 160 ps, with restraints that kept the faces' chosen bonds, the layers and a small dipole, and kept it from crystallising. It was chosen from several such quenches for a clean gap and a weak field in the channel, in r²SCAN, as HfO₂/SiO₂ on Si(001), whose elements were then changed. r²SCAN made and undid 12 defects in it, to let it settle, and relaxed its atoms and its period. A real interface has many local structures, and this is only one model.", "method": "XPS binding energies by ΔSCF in VASP 6.6.1, with plane waves to 420 eV and PAW potentials, in the screened hybrid HSE06, the meta-GGA r²SCAN and the GGA PBEsol, each self-consistent. A binding energy is the total energy with one core electron taken from one atom, less the ground state's, with the atoms held. The valence electrons relax about the hole. The hole is spherical and has no spin, and the other core electrons are frozen, so there are no multiplets, spin–orbit splittings, satellites or widths. The structures were relaxed beforehand in our DFT code's HSE06. The runs have the one k-point (¼, ¼, ¼). The electron leaves the cell, and the hole's periodic images are removed by this study's own solution of Komsa and Pasquarello's model, with the layers' calculated optical permittivities. That leaves a lone hole at its nearest interface, with the thick layer on each side going on for ever, and with any layer of under 8.5 Å between them as it is. No layer has free carriers. The defect has the lowest form that a search found near its site, from starts that were built by rule or proposed by learned potentials. It's named as it was built, and its bonds show what it became. Only a few of the added and near atoms have a hole. Most near ones were picked for a bond to an added atom or for the largest change of their potential in our DFT code, so they aren't typical. Each charge has the spin that a search for lower electronic states found in our DFT code, and keeps it with the hole. Of the charges that stayed at the defect, those given are up to three that HSE06 has lowest as the Fermi level crosses the gap of Si₀.₇₅Ge₀.₂₅, with the one at its top, and the neutral one of a bare O vacancy. None under −4 was tried, and those over +4 only for some impurities and added protons. The defect's own images are removed by that model too, with static permittivities, and its cell is lined up with the clean stack at the far atoms. The PAW files are Ge_d_GW, H, Hf_sv_GW, O and Si_GW. VASP's warning from BRMIX comes once, as a charged cell's run starts from neutral atoms' densities, and is harmless there. Where mixing didn't settle, a run went on by direct minimisation, and any error from FEXCP is that first try's.", "known_errors": "Against measurements, this study's HSE06 values (r²SCAN's at metals) were off on average by 0.32 eV (28.4%) in 55 shifts of atoms at interfaces or defects (with the right sign in 50 of the 51 of 0.3 eV or more), 0.33 eV (12.1%) in 16 shifts between layers (with the right sign in 16 of the 16 of 0.3 eV or more) and 0.42 eV (42% of a typical shift of 1 eV) in 38 lines counted from another element's or from a metal's Fermi level. Our marks are 25% with nine right signs in ten for each of the first two groups, and 0.5 eV for the third. By those, the first misses. Without GeO₂'s values, whose miss led us to change Ge's PAW file, the first group was 0.29 eV (26.6%) off, and the first misses. 49 more measured values have no calculated one. A measured peak's assignment to a bonding is itself often inferred, and some were measured on another shell, as Ga's and Ge's 3d. Of the shifts in the first two groups, Si's 36 were 0.20 eV (10.8%) off; O's 12 were 0.50 eV (32.1%) off. As a test of the frozen core, HSE06's shifts between gas molecules were set against all-electron ΔSCF in PySCF: Si 2p was, on average over 5 shifts, 0.26 eV (12%) too large; O 1s was, on average over 15 shifts, 0.02 eV (1%) off. In r²SCAN, a cell of twice the area moved six shifts in three clean stacks by up to 0.04 eV (4% of a shift of 1 eV), and a 4 × 4 mesh of k-points by up to 0.01. A shift between two layers includes this model's interface dipole. Its error can only be judged from the band offsets, which have the functional's own error too. In our DFT code's HSE06 its barrier for holes from amorphous HfO₂ into amorphous SiO₂, as a mean over its interfaces, is 0.54 eV (53%) under the median of 2 laboratories' measurements. Over this study's defects the size checks average 0.02, 0.03 and 0.07 eV at charges 0, ±1 and ±2 (about 9, 3 and 6% of the initial-state changes), though far-reaching forms have none. At ±3 and ±4, where few have one, the correction for the defect's images averages 0.4 eV (25%). No higher charge has one, so those are the least sure. ", "notes": ["An unpaired electron splits the lines of the atoms that it lies on, and the values are of the mean.", "A hole and its periodic images can pull an empty level under the filled ones, and the lowest state then has electrons in that level, which sudden photoemission need not put there. Where that happened or was likely, or the run didn't settle, the value is instead that of the state which direct minimisation reaches from the ground state's orbitals, with no empty bands, of which VASP warns. That is so in r²SCAN and PBEsol for O212 in the clean stack, O247 in the clean stack and O142 in the clean stack.", "No value is given where it wasn't run, as r²SCAN's hole had drawn electrons into an empty level. That is so in HSE06 for Si69 in charge +1 and Si69 in charge 0.", "No value is given where the hole pulls an empty level under the filled ones, and draws electrons into it, which sudden photoemission need not do. That is so in r²SCAN and PBEsol for Si69 in charge +1 and Si69 in charge 0."], "conventions": "A shift is positive where the binding energy is higher, and counts from a layer's mean line in the clean stack: Si 2p from that of the Si₀.₇₅Ge₀.₂₅ and O 1s from that of the amorphous SiO₂ between interfaces 1 and 2. A mean line is that of the layer's regular inner atoms, with their mean initial state and the mean screening of up to three of them. A shift's initial-state part is that of the core's Kohn–Sham level in the ground state, and its final-state part is the rest, which comes from how the hole is screened. Each binding energy is calculated as a difference from the same line in a gas, and put on an absolute scale by the measured Si 2p at 107.3 eV in SiH₄ (as given in Ozaki, arXiv:1607.05544, 2016) and O 1s at 539.9 eV in H₂O (as given in Huang, J. Chem. Theory Comput., 20, 7990, 2024). A shift uses no measured value. The valence edge of Si₀.₇₅Ge₀.₂₅ is its bulk's, at the layer's middle in the clean stack, in each functional's own bands, and a crystal's includes spin–orbit coupling. Its distance from this cell's last filled level is our DFT code's, with r²SCAN's for PBEsol. A measurement from the Fermi level is higher by that level's height over the edge. An IAO charge is an atom's charge in our DFT code's intrinsic atomic orbitals, in HSE06, without the hole. Atoms keep their numbers in the clean stack. A depth counts from the plane that divides two layers, which an interface's own atoms can lie on either side of. Interface 1 is the upper (001) face of Si₀.₇₅Ge₀.₂₅ under SiO₂. Interface 2 is the first interface of SiO₂ with HfO₂. Interface 3 is the second interface of SiO₂ with HfO₂. Interface 4 is the lower (001) face of Si₀.₇₅Ge₀.₂₅ under SiO₂. Added atoms follow the last. A change is an atom's binding energy with the defect, less its own in the clean stack. Places in Å count from the defect's centre, with z across the layers. In the model of the images the defect is three Gaussian charges of either sign, at that centre and 4 Å above and below it, which add up to its own and are fitted to the far atoms' levels.", "mean_lines_of_the_clean_stack": [{"line": "Si 2p", "layer": "Si₀.₇₅Ge₀.₂₅", "inner_atoms": 48, "of_which_a_hole_counts_in_the_mean": 1, "shift_eV": "the zero", "Si 2p binding energy from the valence edge of Si₀.₇₅Ge₀.₂₅, eV": {"HSE06": 99.41, "r²SCAN": 99.54, "PBEsol": 99.83}, "standard_deviation_of_their_initial_state_shifts_in_PBEsol_eV": 0.08, "slope_of_the_layer's_initial_state_shifts_along_z_in_PBEsol_eV_per_nm": 0.04, "part of the line that is screening by the other layers, in the continuum model, eV": 0.02}, {"line": "Si 2p", "layer": "amorphous SiO₂ between interfaces 1 and 2", "inner_atoms": 9, "of_which_a_hole_counts_in_the_mean": 3, "shift_eV": {"HSE06": 3.74, "r²SCAN": 3.82, "PBEsol": 3.44}, "Si 2p binding energy from the valence edge of Si₀.₇₅Ge₀.₂₅, eV": {"HSE06": 103.14, "r²SCAN": 103.36, "PBEsol": 103.27}, "standard_deviation_of_their_initial_state_shifts_in_PBEsol_eV": 0.21, "slope_of_the_layer's_initial_state_shifts_along_z_in_PBEsol_eV_per_nm": -0.34, "part of the line that is screening by the other layers, in the continuum model, eV": -0.55}, {"line": "O 1s", "layer": "amorphous SiO₂ between interfaces 1 and 2", "inner_atoms": 14, "of_which_a_hole_counts_in_the_mean": 3, "shift_eV": "the zero", "O 1s binding energy from the valence edge of Si₀.₇₅Ge₀.₂₅, eV": {"HSE06": 532.23, "r²SCAN": 532.53, "PBEsol": 532.67}, "standard_deviation_of_their_initial_state_shifts_in_PBEsol_eV": 0.16, "slope_of_the_layer's_initial_state_shifts_along_z_in_PBEsol_eV_per_nm": -0.34, "part of the line that is screening by the other layers, in the continuum model, eV": -0.55}, {"line": "O 1s", "layer": "amorphous HfO₂", "inner_atoms": 27, "of_which_a_hole_counts_in_the_mean": 3, "shift_eV": {"HSE06": -1.34, "r²SCAN": -1.39, "PBEsol": -1.31}, "O 1s binding energy from the valence edge of Si₀.₇₅Ge₀.₂₅, eV": {"HSE06": 530.89, "r²SCAN": 531.14, "PBEsol": 531.36}, "standard_deviation_of_their_initial_state_shifts_in_PBEsol_eV": 0.23, "slope_of_the_layer's_initial_state_shifts_along_z_in_PBEsol_eV_per_nm": 0.02, "part of the line that is screening by the other layers, in the continuum model, eV": 0.01}, {"line": "Si 2p", "layer": "amorphous SiO₂ between interfaces 3 and 4", "inner_atoms": 8, "of_which_a_hole_counts_in_the_mean": 3, "shift_eV": {"HSE06": 3.93, "r²SCAN": 4.02, "PBEsol": 3.61}, "Si 2p binding energy from the valence edge of Si₀.₇₅Ge₀.₂₅, eV": {"HSE06": 103.34, "r²SCAN": 103.55, "PBEsol": 103.44}, "standard_deviation_of_their_initial_state_shifts_in_PBEsol_eV": 0.53, "slope_of_the_layer's_initial_state_shifts_along_z_in_PBEsol_eV_per_nm": -0.11, "part of the line that is screening by the other layers, in the continuum model, eV": -0.56}, {"line": "O 1s", "layer": "amorphous SiO₂ between interfaces 3 and 4", "inner_atoms": 16, "of_which_a_hole_counts_in_the_mean": 3, "shift_eV": {"HSE06": 0.05, "r²SCAN": 0.04, "PBEsol": 0.03}, "O 1s binding energy from the valence edge of Si₀.₇₅Ge₀.₂₅, eV": {"HSE06": 532.28, "r²SCAN": 532.57, "PBEsol": 532.7}, "standard_deviation_of_their_initial_state_shifts_in_PBEsol_eV": 0.33, "slope_of_the_layer's_initial_state_shifts_along_z_in_PBEsol_eV_per_nm": -0.11, "part of the line that is screening by the other layers, in the continuum model, eV": -0.55}], "the_same_atoms_in_the_clean_stack": [{"atom": "Si82", "place": "1.8 Å into the Si₀.₇₅Ge₀.₂₅ from interface 1", "bonds_angstrom": {"Si90": 2.327, "Si77": 2.36, "Si93": 2.362, "Ge74": 2.391}, "iao_charge": -0.07, "Si 2p shift, eV": {"HSE06": -0.09, "r²SCAN": -0.09, "PBEsol": -0.09}, "parts_of_PBEsol's_shift_eV": {"initial_state": -0.18, "final_state": 0.09}}, {"atom": "Si69", "place": "4.4 Å into the Si₀.₇₅Ge₀.₂₅ from interface 1", "bonds_angstrom": {"Si61": 2.362, "Si77": 2.363, "Si78": 2.369, "Ge62": 2.405}, "iao_charge": 0.03, "Si 2p shift, eV": {"HSE06": 0.14, "r²SCAN": 0.13, "PBEsol": 0.13}, "parts_of_PBEsol's_shift_eV": {"initial_state": 0.12, "final_state": 0.01}}, {"atom": "Si85", "place": "1.7 Å into the Si₀.₇₅Ge₀.₂₅ from interface 1", "bonds_angstrom": {"Si77": 2.361, "Si94": 2.367, "Si95": 2.388, "Ge80": 2.419}, "iao_charge": -0.16, "Si 2p shift, eV": {"HSE06": -0.05, "r²SCAN": -0.06, "PBEsol": -0.06}, "parts_of_PBEsol's_shift_eV": {"initial_state": -0.16, "final_state": 0.1}}, {"atom": "O106", "place": "1.0 Å into the amorphous SiO₂ from interface 1", "bonds_angstrom": {"Si160": 1.607, "Si95": 1.63}, "bond_angles_degrees": [145], "iao_charge": -0.9, "O 1s shift, eV": {"HSE06": -0.52, "r²SCAN": -0.53, "PBEsol": -0.5}, "parts_of_PBEsol's_shift_eV": {"initial_state": -0.08, "final_state": -0.42}}], "with_the_defect": [{"charge": "+1", "net_spin_moment_mu_B": 0, "Fermi levels at which our DFT code's HSE06 has it lowest of the charges that stayed at the defect, in eV over the valence edge of Si₀.₇₅Ge₀.₂₅ where that layer comes nearest, in a gap of 0.91 eV": [0.0, 0.01], "place": "2.9 Å into the Si₀.₇₅Ge₀.₂₅ from interface 1", "new_bonds_angstrom": {"Si66–H292": 1.5, "Si82–H290": 1.48, "Si85–H291": 1.48}, "atoms_with_a_hole": [{"atom": "Si82", "which": "bonded to the added H", "place": "1.6 Å into the Si₀.₇₅Ge₀.₂₅ from interface 1", "bonds_angstrom": {"H290": 1.481, "Si93": 2.329, "Si90": 2.333, "Ge74": 2.38}, "iao_charge": 0.05, "Si 2p shift, eV": {"HSE06": 0.12, "r²SCAN": 0.04, "PBEsol": 0.0}, "parts_of_PBEsol's_shift_eV": {"initial_state": -0.14, "final_state": 0.14}, "change_eV": {"HSE06": 0.2, "r²SCAN": 0.13, "PBEsol": 0.09}, "parts_of_PBEsol's_change_eV": {"initial_state": 0.04, "final_state": 0.05}}, {"atom": "Si69", "which": "2.9 Å from the defect's centre", "place": "4.7 Å into the Si₀.₇₅Ge₀.₂₅ from interface 1", "bonds_angstrom": {"Si61": 2.318, "Si78": 2.342, "Ge62": 2.359}, "bond_angles_degrees": [112, 119, 119], "iao_charge": 0.18}, {"atom": "Si85", "which": "bonded to the added H", "place": "1.5 Å into the Si₀.₇₅Ge₀.₂₅ from interface 1", "bonds_angstrom": {"H291": 1.475, "Si94": 2.342, "Si95": 2.36, "Ge80": 2.392}, "iao_charge": -0.06, "Si 2p shift, eV": {"HSE06": 0.06, "r²SCAN": -0.01, "PBEsol": -0.05}, "parts_of_PBEsol's_shift_eV": {"initial_state": -0.25, "final_state": 0.2}, "change_eV": {"HSE06": 0.11, "r²SCAN": 0.05, "PBEsol": 0.01}, "parts_of_PBEsol's_change_eV": {"initial_state": -0.09, "final_state": 0.1}}, {"atom": "O106", "which": "4.8 Å from the defect's centre", "place": "1.1 Å into the amorphous SiO₂ from interface 1", "bonds_angstrom": {"Si160": 1.614, "Si95": 1.621}, "bond_angles_degrees": [142], "iao_charge": -0.9, "O 1s shift, eV": {"HSE06": -0.39, "r²SCAN": -0.44, "PBEsol": -0.42}, "parts_of_PBEsol's_shift_eV": {"initial_state": 0.08, "final_state": -0.5}, "change_eV": {"HSE06": 0.13, "r²SCAN": 0.09, "PBEsol": 0.09}, "parts_of_PBEsol's_change_eV": {"initial_state": 0.15, "final_state": -0.06}}], "near_atoms_angstrom": {"H291": [0.52, 0.59], "H290": [-0.22, -0.96, 0.61], "H292": [-0.49, 0.47, -1.02], "Si82": [-1.36, -1.62, 1.29], "Si85": [1.52, 1.44, 1.37], "Si66": [-1.38, 1.42, -1.76], "Si69": [1.56, -1.63, -1.75], "Si90": [-2.96, -0.27, 2.33], "Ge74": [-2.65, -2.68, -0.4], "Si76": [-2.63, 2.76, -0.26], "Si78": [2.69, -2.77, -0.04], "Ge80": [2.74, 2.74, -0.22], "Si95": [0.24, 3.02, 2.58], "Si94": [3.19, 0.23, 2.47], "Ge62": [2.74, -0.01, -2.99], "Si61": [0.01, -2.77, -3.04], "Si63": [0.02, 2.77, -3.05], "Si58": [-2.73, 0.03, -3.1], "Si93": [-0.61, -3.4, 2.6], "Ge87": [1.39, -4.16, 1.46], "O105": [2.62, -0.57, 3.77], "Si50": [-1.35, -1.38, -4.38], "O106": [-0.51, 2.66, 3.97], "H104": [-0.36, -3.01, 4.01]}, "PBEsol's initial-state changes of the near atoms' lines, with no hole, eV": {"Si82 2p": 0.04, "Si85 2p": -0.09, "Si66 2p": -0.01, "Si69 2p": 0.61, "Si90 2p": 0.25, "Ge74 2p": 0.2, "Si76 2p": 0.26, "Si78 2p": 0.44, "Ge80 2p": 0.18, "Si95 2p": 0.14, "Si94 2p": 0.13, "Ge62 2p": 0.34, "Si61 2p": 0.31, "Si63 2p": 0.16, "Si58 2p": 0.14, "Si93 2p": 0.13, "Ge87 2p": 0.26, "O105 1s": 0.14, "Si50 2p": 0.26}}, {"charge": "0", "net_spin_moment_mu_B": 1, "hirshfeld_spins_in_dft's_HSE06": {"Si69": 0.51}, "Fermi levels at which our DFT code's HSE06 has it lowest of the charges that stayed at the defect, in eV over the valence edge of Si₀.₇₅Ge₀.₂₅ where that layer comes nearest, in a gap of 0.91 eV": [0.01], "place": "2.9 Å into the Si₀.₇₅Ge₀.₂₅ from interface 1", "new_bonds_angstrom": {"Si66–H292": 1.49, "Si82–H290": 1.48, "Si85–H291": 1.47}, "atoms_with_a_hole": [{"atom": "Si82", "which": "bonded to the added H", "place": "1.6 Å into the Si₀.₇₅Ge₀.₂₅ from interface 1", "bonds_angstrom": {"H290": 1.479, "Si90": 2.324, "Si93": 2.329, "Ge74": 2.382}, "iao_charge": 0.04, "Si 2p shift, eV": {"HSE06": -0.11, "r²SCAN": -0.1, "PBEsol": -0.16}, "parts_of_PBEsol's_shift_eV": {"initial_state": -0.41, "final_state": 0.25}, "change_eV": {"HSE06": -0.02, "r²SCAN": -0.01, "PBEsol": -0.07}, "parts_of_PBEsol's_change_eV": {"initial_state": -0.23, "final_state": 0.16}}, {"atom": "Si69", "which": "2.6 Å from the defect's centre", "place": "4.5 Å into the Si₀.₇₅Ge₀.₂₅ from interface 1", "bonds_angstrom": {"Si61": 2.331, "Si78": 2.353, "Ge62": 2.382}, "bond_angles_degrees": [108, 113, 114], "iao_charge": -0.02}, {"atom": "Si85", "which": "bonded to the added H", "place": "1.5 Å into the Si₀.₇₅Ge₀.₂₅ from interface 1", "bonds_angstrom": {"H291": 1.475, "Si94": 2.342, "Si95": 2.357, "Ge80": 2.392}, "iao_charge": -0.06, "Si 2p shift, eV": {"HSE06": -0.13, "r²SCAN": -0.13, "PBEsol": -0.19}, "parts_of_PBEsol's_shift_eV": {"initial_state": -0.49, "final_state": 0.3}, "change_eV": {"HSE06": -0.08, "r²SCAN": -0.07, "PBEsol": -0.13}, "parts_of_PBEsol's_change_eV": {"initial_state": -0.33, "final_state": 0.2}}, {"atom": "O106", "which": "4.8 Å from the defect's centre", "place": "1.1 Å into the amorphous SiO₂ from interface 1", "bonds_angstrom": {"Si160": 1.606, "Si95": 1.629}, "bond_angles_degrees": [143], "iao_charge": -0.9, "O 1s shift, eV": {"HSE06": -0.5, "r²SCAN": -0.51, "PBEsol": -0.5}, "parts_of_PBEsol's_shift_eV": {"initial_state": -0.07, "final_state": -0.43}, "change_eV": {"HSE06": 0.02, "r²SCAN": 0.02, "PBEsol": 0.01}, "parts_of_PBEsol's_change_eV": {"initial_state": 0.0, "final_state": 0.01}}], "near_atoms_angstrom": {"H291": [0.69, 0.51, 0.56], "H290": [-0.23, -0.93, 0.64], "H292": [-0.51, 0.47, -1.0], "Si82": [-1.36, -1.63, 1.28], "Si85": [1.53, 1.44, 1.34], "Si66": [-1.38, 1.41, -1.77], "Si69": [1.43, -1.51, -1.64], "Si90": [-2.96, -0.3, 2.3], "Ge74": [-2.63, -2.69, -0.43], "Si76": [-2.62, 2.74, -0.29], "Ge80": [2.76, 2.72, -0.26], "Si78": [2.7, -2.79, -0.14], "Si95": [0.26, 3.02, 2.54], "Si94": [3.2, 0.21, 2.43], "Ge62": [2.75, -0.07, -3.01], "Si63": [0.03, 2.74, -3.07], "Si61": [0.07, -2.77, -3.05], "Si58": [-2.71, 0.0, -3.12], "Si93": [-0.58, -3.42, 2.56], "Ge87": [1.42, -4.15, 1.41], "O105": [2.64, -0.58, 3.75], "O106": [-0.48, 2.64, 3.94], "Si50": [-1.33, -1.42, -4.39], "H104": [-0.34, -3.05, 3.98]}, "PBEsol's initial-state changes of the near atoms' lines, with no hole, eV": {"Si82 2p": -0.23, "Si85 2p": -0.33, "Si66 2p": -0.3, "Si69 2p": -0.14, "Si90 2p": 0.03, "Ge74 2p": -0.01, "Si76 2p": -0.01, "Ge80 2p": -0.03, "Si78 2p": 0.04, "Si95 2p": -0.06, "Si94 2p": -0.06, "Ge62 2p": -0.02, "Si63 2p": -0.08, "Si61 2p": -0.06, "Si58 2p": -0.09, "Si93 2p": -0.12, "Ge87 2p": 0.0, "O105 1s": 0.0, "Si50 2p": -0.01}}, {"charge": "−1", "net_spin_moment_mu_B": 0, "place": "3.2 Å into the Si₀.₇₅Ge₀.₂₅ from interface 1", "new_bonds_angstrom": {"Si66–H292": 1.48, "Si69–H290": 1.47, "Si85–H291": 1.5}, "atoms_with_a_hole": [{"atom": "Si82", "which": "2.4 Å from the defect's centre", "place": "1.7 Å into the Si₀.₇₅Ge₀.₂₅ from interface 1", "bonds_angstrom": {"Si90": 2.311, "Si93": 2.354, "Ge74": 2.405}, "bond_angles_degrees": [94, 94, 104], "iao_charge": -0.34, "Si 2p shift, eV": {"HSE06": -1.46, "r²SCAN": -1.43, "PBEsol": -1.26}, "parts_of_PBEsol's_shift_eV": {"initial_state": -1.32, "final_state": 0.06}, "change_eV": {"HSE06": -1.37, "r²SCAN": -1.34, "PBEsol": -1.17}, "parts_of_PBEsol's_change_eV": {"initial_state": -1.14, "final_state": -0.03}}, {"atom": "Si69", "which": "bonded to the added H", "place": "4.6 Å into the Si₀.₇₅Ge₀.₂₅ from interface 1", "bonds_angstrom": {"H290": 1.472, "Si61": 2.341, "Si78": 2.35, "Ge62": 2.387}, "iao_charge": 0.13, "Si 2p shift, eV": {"HSE06": -0.32, "r²SCAN": -0.3, "PBEsol": -0.31}, "parts_of_PBEsol's_shift_eV": {"initial_state": -0.47, "final_state": 0.16}, "change_eV": {"HSE06": -0.46, "r²SCAN": -0.43, "PBEsol": -0.43}, "parts_of_PBEsol's_change_eV": {"initial_state": -0.59, "final_state": 0.16}}, {"atom": "Si85", "which": "bonded to the added H", "place": "1.5 Å into the Si₀.₇₅Ge₀.₂₅ from interface 1", "bonds_angstrom": {"H291": 1.495, "Si94": 2.342, "Si95": 2.353, "Ge80": 2.401}, "iao_charge": -0.08, "Si 2p shift, eV": {"HSE06": -0.55, "r²SCAN": -0.55, "PBEsol": -0.54}, "parts_of_PBEsol's_shift_eV": {"initial_state": -0.81, "final_state": 0.27}, "change_eV": {"HSE06": -0.5, "r²SCAN": -0.48, "PBEsol": -0.48}, "parts_of_PBEsol's_change_eV": {"initial_state": -0.65, "final_state": 0.17}}, {"atom": "O106", "which": "5.0 Å from the defect's centre", "place": "1.1 Å into the amorphous SiO₂ from interface 1", "bonds_angstrom": {"Si160": 1.598, "Si95": 1.637}, "bond_angles_degrees": [143], "O 1s shift, eV": {"HSE06": -0.76, "r²SCAN": -0.76, "PBEsol": -0.72}, "parts_of_PBEsol's_shift_eV": {"initial_state": -0.32, "final_state": -0.4}, "change_eV": {"HSE06": -0.24, "r²SCAN": -0.23, "PBEsol": -0.21}, "parts_of_PBEsol's_change_eV": {"initial_state": -0.25, "final_state": 0.04}}], "near_atoms_angstrom": {"H290": [0.46, -0.73, -0.58], "H292": [-0.77, 0.51, -0.56], "H291": [0.4, 0.33, 1.05], "Si82": [-1.27, -1.42, 1.44], "Si69": [1.34, -1.6, -1.38], "Si85": [1.34, 1.34, 1.62], "Si66": [-1.55, 1.4, -1.45], "Ge80": [2.59, 2.63, 0.02], "Ge74": [-2.69, -2.65, -0.06], "Ge62": [2.65, -0.15, -2.75], "Si63": [-0.11, 2.67, -2.77], "Si78": [2.59, -2.88, 0.14], "Si76": [-2.8, 2.72, 0.02], "Si61": [-0.06, -2.86, -2.77], "Si58": [-2.84, -0.05, -2.81], "Si90": [-3.04, -0.45, 2.56], "Si94": [3.05, 0.15, 2.7], "Si95": [0.12, 2.97, 2.82], "Ge81": [-4.11, 1.18, 1.23], "Si68": [-1.38, -4.14, -1.35], "Si65": [-4.16, -1.46, -1.5], "O105": [2.5, -0.65, 4.02], "O106": [-0.62, 2.59, 4.22]}, "PBEsol's initial-state changes of the near atoms' lines, with no hole, eV": {"Si82 2p": -1.14, "Si69 2p": -0.59, "Si85 2p": -0.65, "Si66 2p": -0.64, "Ge80 2p": -0.24, "Ge74 2p": -0.43, "Ge62 2p": -0.24, "Si63 2p": -0.27, "Si78 2p": -0.32, "Si76 2p": -0.38, "Si61 2p": -0.28, "Si58 2p": -0.29, "Si90 2p": -0.5, "Si94 2p": -0.31, "Si95 2p": -0.35, "Ge81 2p": -0.33, "Si68 2p": -0.24, "Si65 2p": -0.23, "O105 1s": -0.21, "O106 1s": -0.25}}], "agreement_of_the_functionals_on_the_changes": {"margin": 0.1, "all methods": {"on_each_atom's_sign": {"agree": 4, "disagree": 0, "too_close_to_tell": 6}, "on_each_pair's_order": {"agree": 32, "disagree": 0, "too_close_to_tell": 13}}, "r²SCAN against HSE06": {"on_each_atom's_sign": {"agree": 5, "disagree": 0, "too_close_to_tell": 5}, "on_each_pair's_order": {"agree": 34, "disagree": 0, "too_close_to_tell": 11}, "mean_difference": -0.006, "mean_absolute_difference_as_percent_of_the_mean_size": 8.9, "mean_absolute_difference_in_changes_between_atoms_as_percent_of_their_mean_size": 8.4}, "PBEsol against HSE06": {"on_each_atom's_sign": {"agree": 4, "disagree": 0, "too_close_to_tell": 6}, "on_each_pair's_order": {"agree": 33, "disagree": 0, "too_close_to_tell": 12}, "mean_difference": -0.008, "mean_absolute_difference_as_percent_of_the_mean_size": 20.4, "mean_absolute_difference_in_changes_between_atoms_as_percent_of_their_mean_size": 19.5}}, "median minutes for one hole on 32 CPUs, with each functional starting from the last one's orbitals": {"PBEsol": 17.6, "r²SCAN": 12.2, "HSE06": 78.5}, "run_times": ["single points of the ground state in VASP, in PBEsol, then r²SCAN, then HSE06, 4 runs (289 to 291 atoms): 5,301 to 13,076 s each on 32 vCPUs (AMD EPYC, Intel Xeon).", "single points with a core hole in VASP, in PBEsol, then r²SCAN, then HSE06, 30 runs (289 to 291 atoms): 3,664 to 11,370 s each on 32 vCPUs (AMD EPYC, Intel Xeon).", "single points with a core hole and no empty bands in VASP, from PBEsol's ground state, in PBEsol, then r²SCAN, 3 runs (289 atoms): 1,570 to 3,064 s each on 32 vCPUs (AMD EPYC, Intel Xeon).", "single points with a core hole in VASP, in PBEsol, then r²SCAN, 2 runs (291 atoms): 1,575 to 1,892 s each on 32 vCPUs (AMD EPYC, Intel Xeon)."]}